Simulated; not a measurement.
{"title": "Selective deposition: binding and first reactions of IMe [1,3-dimethylimidazol-2-ylidene] on amorphous Si₃N₄ with 4.3 NH₂ and 4.3 NH per nm²", "notation": "A star marks what is bound to the surface. ·H marks a molecule or ligand that has taken up a hydrogen.", "series": [{"series": "Selective deposition: IMe [1,3-dimethylimidazol-2-ylidene] on each surface", "what_changes": "the surface"}, {"series": "Selective deposition: each inhibitor on amorphous Si₃N₄ with 4.3 NH₂ and 4.3 NH per nm²", "what_changes": "the inhibitor"}], "method": {"slab": "The slab was cut from a glass that learned NEP potentials quenched from the melt, and that r²SCAN+rVV10 relaxed to zero stress. Its lower part is held, and the cut bonds there are capped with H. The learned PET-MAD-S 1.6 annealed both the glass and the slab's top, and r²SCAN+rVV10 then chose among several forms. For this record DFT relaxed all but the 39 held atoms of the slab's 105 (Si₃₁N₄₆H₂₈), in a periodic cell of 10.73 by 10.87 Å at 87° (1.16 nm²) that is 30 Å high.", "dft": "Plane-wave PAW DFT, with a cutoff of 510 eV (around which the plane waves fade out), the Γ point alone, Gaussian smearing of 0.01 eV and a dipole correction. Each gas is one molecule in a box, at the same cutoff. Structures were converged on r²SCAN+rVV10's own forces, to 0.03 eV/Å unless a doubt says otherwise, by our optimiser, in which a learned potential only chooses the next point. Each energy is then a single point with a search for lower electronic states, magnetic ones included. The values in HSE06-D3(BJ), optB88-vdW, rev-vdW-DF2 and ωB97M-V are such single points on r²SCAN+rVV10's structures, and not those methods' own minima or saddles.", "search_for_poses": "Poses of the whole molecule were proposed by the learned potential PET-MAD-S 1.6.0 and another learned potential, from 240 starts and by brief heating. DFT relaxed 6 of the lowest. The bound state is the lowest that stayed whole, of those and of the reactions' own starts, and a lower one may exist.", "search_for_reactions": "The sorts of reaction were chosen by rule, from the molecule's groups and the face's sites. Each was searched with the potential PET-MAD (PET-MAD-S 1.6, learned from r²SCAN without spin), with D3(BJ) added, from many docked starts at a few sites of each kind and from the lowest poses, by climbing from half-made bonds and by driving them. A second search with a learned potential proposed further paths. DFT followed the likeliest paths of the likeliest sorts, going by their tops and by how firmly their products are held. A product is its own path's, and a lower one may lie at another site. A saddle has a negative curvature in DFT, and was followed down on both sides. No barrier was searched for between the gas, the bound state and a path's own start. A lower path, or another reaction altogether, may exist.", "warnings": "The optimiser's points go through the program's interface for dynamics, which can warn of a trajectory's energy whenever the search jumps to an unrelated structure. A real change of electronic state at a given structure shows against its single point, and is then listed as a doubt.", "states": "All of these are r²SCAN+rVV10's, unless a key names another method. An atom's number is its place in the cell, and a bonded neighbour is any atom within about 1.3 times the sum of the covalent radii, which at a saddle can be a mere contact. Energies count from the surface before the step, with any arriving gas far away. An imaginary wavenumber is from DFT's curvature along a direction that the optimiser's model gave, so its size is a lower limit. A slab's gap and edges are those of the whole thin slab at its k-points, surface states and underside included, so they aren't the material's own. Where a molecule has no bound empty level, its LUMO is a state of its box. The dipole is the whole cell's, and is positive where its positive end is on top. Lists of vibrations hold the other atoms still, and so can give a smaller imaginary one. Positions are those of the molecule and the atoms that hold it, with the vacuum along +z."}, "known_errors": ["This method's transition states missed our check against measurements: r²SCAN+rVV10 put 18 of 19, mostly of small molecules on silicon and metals, lower against the gas than experiments do, and was off by 0.38 eV on average (76% of their mean size, or 3.7 decades in a rate at 250 °C), and rev-vdW-DF2 by 0.30 eV (59%). A second check judged r²SCAN+rVV10's mean errors by pass marks that we fixed beforehand. Its measurements are mostly of small molecules, and its desorptions mostly of weakly bound ones, near 200 K. The 55 free-energy barriers to desorption from metals were 22% off, mostly too high, which passes, but is no better than guessing one value for all (rev-vdW-DF2 was 30% off, mostly too low, and misses). Without Au and Ag r²SCAN+rVV10's error is 32%, which would miss. The 31 on bare oxides and graphite were 18% off, which passes (rev-vdW-DF2 was 29% off, and misses). The 20 prefactors of desorption were 1.5 decades off, mostly too high, which only just passes, but is no better than guessing one value for all. The 16 free-energy barriers to a first reaction on metals were 26% off, mostly too low, which misses (rev-vdW-DF2 was 26% off, mostly too low, and misses). The 14 free-energy barriers to a layer's decomposition on metals were 51% off, mostly too high, which misses, and is no better than guessing one value for all (rev-vdW-DF2 was 50% off, and misses). The worst was four times too high, in a perfect layer that left its fragments no free site, and 3 more layers gave no value. The 10 chances that a precursor reacts at a collision were 4.2 decades off, too high in 8, which misses, and is no better than guessing one value for all (rev-vdW-DF2 was 4.0 decades off, too high in 8, and misses). About half of those references are our estimates from the dose that saturates a face, whereas the calculation is for its best site. The 12 chances that H₂ or CH₄ reacts at a collision with a metal were 1.6 decades off, too high in 12, which passes (rev-vdW-DF2 was 1.0 decades off, too high in 10, and passes). The 43 full layers' densities were 27% off, which misses. On metals the outcome was right for 42 of 43 molecules that react on heating, and 18 of 27 that leave whole, which misses. Another 5 of its slowest cases hadn't ended. No rate was checked for a precursor of Mo, Ru or Hf, on a native oxide, or for any precursor on a layer.", "In r²SCAN+rVV10, 39 bound states moved by 0.02 eV on average (1% of the binding), and by 0.2 eV at most. The tops of 34 fastest reactions moved by 0.11 eV (11% of the barrier): four were lower by 0.1 to 0.5 eV, and three were higher, the worst by 0.8 and 1.2 eV. Once a slower reaction's top fell by 0.5 eV, which made it the fastest. Both searches share their potentials and their rules for sites, so they can miss the same path.", "Outside the rates, energies are electronic ones, extrapolated to no smearing, with no zero-point, thermal or entropy terms and no spin–orbit coupling. They hold for this slab and coverage, and the slab's size wasn't varied for this case.", "The face is one ideal slab, without steps, defects or impurities other than any that its description names, and it carries one such molecule in each cell.", "These are calculated steps on ideal slabs, and no forecast of whether or where a film grows, even where the methods agree. A rule that we built on such steps called 22 of 50 published cases of selective deposition rightly (44%), where always saying “no selectivity” gets 25.", "The Si₃N₄ slab isn't in its lowest form. The values here count from the slab as it was prepared, unless they say otherwise."], "doubts": ["This is one patch of 1.2 nm² of one glass, whose sites differ from each other and from other patches'. Its top has tetrahedra that share an edge, which may be unusually reactive."], "binding": {"value": {"quantity": "adsorption energy, which is negative where it binds. With its sign turned it's the barrier to desorption, if none lies in the way of adsorption", "eV": {"r²SCAN+rVV10": -0.96, "HSE06-D3(BJ)": -1.02, "optB88-vdW": -1.07, "rev-vdW-DF2": -0.89, "ωB97M-V": -1.01}, "agreement": "The slab's 5 methods with dispersion agree on the sign, and span 0.18 eV, or 19% of r²SCAN+rVV10's value."}, "relaxed_poses_above_the_lowest_in_r²SCAN+rVV10_eV": "0.00, 0.06, 0.07, 0.10, 0.11, 0.32. These are the relaxations' own energies, before any search for a lower magnetic state.", "held_by": "2 hydrogen bonds between its C and the face's H", "shortest_distances_Å": {"its C to the face's H": 2.24}, "states": {"the surface alone": {"bonded_neighbours_Å": {"H87": "N68 1.01", "H102": "N100 1.01"}, "bader_charges_e": {"H87": 0.39, "H102": 0.38}, "gap_eV": {"r²SCAN+rVV10": 3.77, "HSE06-D3(BJ)": 4.4}, "band_edges_from_the_vacuum_eV": {"r²SCAN+rVV10": {"highest_filled": -4.53, "lowest_empty": -0.76}, "HSE06-D3(BJ)": {"highest_filled": -5.15, "lowest_empty": -0.75}}, "dipole_e_Å": 0.48}, "the free molecule": {"bonded_neighbours_Å": {"N107": "C112 1.36, C108 1.38, C106 1.45", "C112": "N107 1.36, N110 1.36"}, "bader_charges_e": {"N107": -1.31, "C112": 0.79}, "homo_lumo_gap_eV": {"r²SCAN+rVV10": 4.89, "HSE06-D3(BJ)": 5.27}}, "the bound molecule": {"bonded_neighbours_Å": {"H87": "N68 1.02", "H102": "N100 1.02", "N107": "C112 1.36, C108 1.38, C106 1.45", "C112": "N110 1.36, N107 1.36"}, "bader_charges_e": {"H87": 0.41, "H102": 0.43, "N107": -1.32, "C112": 0.77, "sum over the atoms from the gas": 0.03}, "gap_eV": {"r²SCAN+rVV10": 3.71, "HSE06-D3(BJ)": 4.26}, "dipole_e_Å": 0.68}}, "vibrations": {"method": "r²SCAN+rVV10, harmonic, with imaginary wavenumbers written as negative", "moving_atoms": "C5H8N2", "zero_point_energy_less_the_reactants_eV": 0.03, "wavenumbers_per_cm": [3262, 3240, 3167, 3153, 3105, 3079, 3029, 3015, 1589, 1502, 1497, 1480, 1473, 1464, 1443, 1412, 1373, 1342, 1325, 1224, 1154, 1144, 1099, 1078, 1065, 1020, 1012, 817, 753, 724, 641, 632, 621, 443, 304, 280, 222, 108, 102, 98, 72, 63, 55, 53, 40]}, "positions_Å": "N68 7.38 0.39 12.90; H87 7.13 -0.19 13.68; N100 6.52 -3.31 14.08; H102 6.44 -2.49 14.68; C106 4.14 0.48 16.19; N107 5.58 0.47 16.35; C108 6.28 1.42 17.07; C109 7.59 1.08 16.95; N110 7.63 -0.06 16.17; C111 8.86 -0.72 15.77; C112 6.40 -0.47 15.78; H113 3.65 0.41 17.17; H114 3.82 1.39 15.68; H115 3.85 -0.37 15.58; H116 5.80 2.23 17.58; H117 8.48 1.55 17.34; H118 9.51 -0.03 15.22; H119 9.40 -1.09 16.65; H120 8.60 -1.55 15.13"}, "reactions": [{"sort": "protonation of its carbene by the face's N–H", "equation": "N–H* + IMe → N* and (IMe·H)*", "reacting_bonds": {"where_the_path's_search_began": "at an NH bonded to two Si, with that group's own hydrogen", "bonds_to_form": ["H88–C112"], "bonds_to_break": ["N67–H88"]}, "outcome": "One saddle was found on the path.", "clusters": "A value “on a cluster” is the slab's in ωB97M-V, plus the named method's less ωB97M-V's on C5H15N3Si2, which is cut from each structure around the reacting atoms, with H on its 6 cut bonds. A gas is its own cluster. Those runs are the DFT code's, all-electron and scalar-relativistic, with the functionals in x2c-TZVPPall with added diffuse functions, and with no counterpoise correction. CCSD(T) is on restricted Hartree–Fock orbitals, with a frozen core and frozen natural orbitals, in x2c-TZVPPall, and MP2 adds the step to x2c-QZVPPall with diffuse functions, without extrapolating. Whatever the cluster leaves out, such as most of a molecule's binding by dispersion, stays the hybrid's. As a test of the cut, the change from r²SCAN+rVV10 to ωB97M-V in the barrier differs by 0.05 eV between cluster and slab, or 11% of that value.", "values": [{"quantity": "barrier, from the bound molecule to the highest saddle", "eV": {"r²SCAN+rVV10": 0.46, "HSE06-D3(BJ)": 0.48, "optB88-vdW": 0.46, "rev-vdW-DF2": 0.42, "ωB97M-V": 0.63}, "agreement": "The slab's 5 methods with dispersion span 0.21 eV, or 46% of r²SCAN+rVV10's value."}, {"quantity": "energy of the highest saddle, from the reactants apart", "eV": {"r²SCAN+rVV10": -0.5, "CCSD(T) on a cluster": -0.41, "HSE06-D3(BJ)": -0.54, "optB88-vdW": -0.61, "rev-vdW-DF2": -0.48, "ωB97M-V": -0.38}, "agreement": "The slab's 5 methods with dispersion agree on the sign, and span 0.23 eV, or 46% of r²SCAN+rVV10's value."}, {"quantity": "reaction energy with all the products on the surface, from the reactants apart", "eV": {"r²SCAN+rVV10": -0.59, "CCSD(T) on a cluster": -0.58, "HSE06-D3(BJ)": -0.63, "optB88-vdW": -0.71, "rev-vdW-DF2": -0.55, "ωB97M-V": -0.56}, "agreement": "The slab's 5 methods with dispersion agree on the sign, and span 0.16 eV, or 27% of r²SCAN+rVV10's value."}], "states": [{"state": "the path's start", "is": "a minimum", "energy_eV": -0.92, "lengths_Å": {"H88–C112": 2.01, "N67–H88": 1.04}, "bonded_neighbours_Å": {"N67": "H88 1.04, Si60 1.73, Si52 1.75", "H88": "N67 1.04", "C112": "N110 1.36, N107 1.36"}, "bader_charges_e": {"N67": -2.03, "H88": 0.43, "C112": 0.79, "sum over the atoms from the gas": 0.04}, "gap_eV": {"r²SCAN+rVV10": 3.75, "HSE06-D3(BJ)": 4.29}, "dipole_e_Å": 0.66}, {"state": "the saddle", "is": "a saddle", "energy_eV": -0.5, "lengths_Å": {"H88–C112": 1.3, "N67–H88": 1.42}, "angles_deg": {"N67–H88–C112": 173}, "imaginary_wavenumber_per_cm": 873, "bonded_neighbours_Å": {"N67": "Si60 1.70, Si52 1.73", "H88": "C112 1.30", "C112": "H88 1.30, N110 1.35, N107 1.35"}, "bader_charges_e": {"N67": -2.19, "H88": 0.41, "C112": 0.87, "sum over the atoms from the gas": 0.25}, "gap_eV": {"r²SCAN+rVV10": 3.08, "HSE06-D3(BJ)": 3.67}, "dipole_e_Å": 1.06}, {"state": "the path's end", "is": "a minimum", "energy_eV": -0.59, "lengths_Å": {"H88–C112": 1.12, "N67–H88": 1.9}, "bonded_neighbours_Å": {"N67": "Si60 1.68, Si52 1.71", "H88": "C112 1.12", "C112": "H88 1.12, N110 1.34, N107 1.34"}, "bader_charges_e": {"N67": -2.27, "H88": 0.29, "C112": 1.01, "sum over the atoms from the gas": 0.49}, "gap_eV": {"r²SCAN+rVV10": 2.38, "HSE06-D3(BJ)": 3.25}, "dipole_e_Å": 1.28}], "vibrations_at_its_top": {"method": "r²SCAN+rVV10, harmonic, with imaginary wavenumbers written as negative", "moving_atoms": "C5H9N3", "zero_point_energy_less_the_reactants_eV": -0.04, "wavenumbers_per_cm": [3276, 3254, 3136, 3121, 3100, 3094, 3013, 3010, 1588, 1566, 1516, 1501, 1485, 1480, 1459, 1446, 1433, 1402, 1367, 1365, 1344, 1228, 1173, 1155, 1151, 1103, 1095, 1048, 1032, 819, 804, 741, 723, 703, 647, 632, 622, 486, 443, 324, 288, 257, 239, 186, 157, 130, 114, 98, 48, 20, -839]}, "positions_Å": {"the saddle": "Si52 4.73 7.98 11.66; Si60 4.42 10.65 12.26; N67 5.26 9.24 12.71; H88 4.89 8.94 14.04; C106 4.19 6.20 14.75; N107 3.90 7.41 15.51; C108 3.08 7.49 16.62; C109 3.08 8.79 17.01; N110 3.90 9.46 16.13; C111 4.20 10.88 16.19; C112 4.39 8.62 15.20; H113 5.22 6.25 14.39; H114 4.07 5.34 15.41; H115 3.51 6.13 13.90; H116 2.59 6.62 17.03; H117 2.59 9.28 17.83; H118 4.59 11.13 17.18; H119 4.96 11.09 15.43; H120 3.31 11.47 15.95", "the path's end": "Si52 4.73 7.99 11.66; Si60 4.44 10.63 12.27; N67 5.28 9.24 12.69; H88 4.60 8.71 14.38; C106 4.32 5.90 14.57; N107 3.80 6.97 15.43; C108 2.98 6.81 16.51; C109 2.74 8.05 17.02; N110 3.43 8.94 16.22; C111 3.47 10.38 16.40; C112 4.06 8.27 15.25; H113 5.36 6.14 14.32; H114 4.26 4.96 15.11; H115 3.73 5.86 13.66; H116 2.64 5.84 16.84; H117 2.16 8.38 17.86; H118 3.65 10.60 17.45; H119 4.27 10.78 15.78; H120 2.55 10.85 16.06"}}], "rates": {"about": "Rates are by transition-state theory, from each named method's energies on r²SCAN+rVV10's structures, with a value for each temperature. The spread is the range of the methods' logarithms. rev-vdW-DF2 and optB88-vdW are close kin, so their agreement shows little. Gases are ideal, with their translation, rigid rotation, symmetry number and spin. Calculated vibrations are r²SCAN+rVV10's harmonic ones, of the whole molecule and of the surface's light atoms that it engages. A small imaginary one counts as real, and any under 50 cm⁻¹ is raised to that. Every site is taken to cover 0.2 nm², to match the calculated one, to ignore its neighbours and to trap each molecule that strikes it while it's empty. Desorption follows from that by detailed balance. “At once” marks a constant over kT/h, about 10¹³ s⁻¹, where this theory fails and no spread is given. A reaction's rate is how fast an unreacted site is converted for good, if that were its only reaction. A product can fall back until its by-product leaves, or until a further step uses it up, which is assumed to take a second. Only the time that a site spends unreacted is counted, so a rate can exceed that step's. The rate includes the wait for a molecule, so it can't exceed the collisions, and methods that all reach that limit may still differ on the barrier. Tunnelling, other conformers and a weakly bound molecule's free gliding are left out, so the spread isn't the whole error. These are single steps on an ideal face, and not rates of growth.", "celsius": [150, 250, 350, 450], "gas_pressure_Pa": 10, "log10_collisions_with_a_site_per_second": [4.4, 4.4, 4.3, 4.3], "the_whole_molecule": {"vibrations": "calculated", "entropy_of_adsorption_J_per_mol_K_at_250_C_and_1_bar": -157, "desorption": {"log10_prefactor_per_second_at_250_C": 16.3, "arrhenius_activation_energy_eV_at_250_C": {"r²SCAN+rVV10": 0.84, "rev-vdW-DF2": 0.78, "optB88-vdW": 0.96, "HSE06-D3(BJ)": 0.9, "ωB97M-V": 0.9}, "log10_rate_constant_per_second": {"r²SCAN+rVV10": [6.3, 8.3, 9.5, 10.4], "rev-vdW-DF2": [7.1, 8.9, 10.1, 10.9], "optB88-vdW": [4.9, 7.1, 8.6, 9.6], "HSE06-D3(BJ)": [5.6, 7.7, 9.0, 10.0], "ωB97M-V": [5.6, 7.7, 9.1, 10.0], "spread": [2.2, 1.8, 1.5, 1.3]}}, "log10_share_of_sites_taken_if_it_did_not_react": {"r²SCAN+rVV10": [-1.9, -3.9, -5.2, -6.1], "rev-vdW-DF2": [-2.7, -4.5, -5.7, -6.6], "optB88-vdW": [-0.6, -2.8, -4.3, -5.3], "HSE06-D3(BJ)": [-1.2, -3.3, -4.7, -5.7], "ωB97M-V": [-1.2, -3.3, -4.7, -5.7], "spread": [2.1, 1.7, 1.4, 1.3]}}, "reactions": [{"equation": "N–H* + IMe → N* and (IMe·H)*", "note": "By r²SCAN+rVV10 at 150 °C its product mostly falls back, so its rate rests on the assumed further step, and would be higher if that is quicker.", "vibrations": "calculated", "over_its_transition_state_from_the_bound_molecule": {"log10_prefactor_per_second_at_250_C": 11.3, "arrhenius_activation_energy_eV_at_250_C": {"r²SCAN+rVV10": 0.37, "rev-vdW-DF2": 0.33, "optB88-vdW": 0.38, "HSE06-D3(BJ)": 0.39, "ωB97M-V": 0.54}, "log10_rate_constant_per_second": {"r²SCAN+rVV10": [6.8, 7.7, 8.3, 8.7], "rev-vdW-DF2": [7.3, 8.1, 8.6, 9.0], "optB88-vdW": [6.8, 7.7, 8.3, 8.7], "HSE06-D3(BJ)": [6.6, 7.5, 8.1, 8.6], "ωB97M-V": [4.8, 6.0, 6.9, 7.5], "spread": [2.5, 2.1, 1.7, 1.5]}}, "log10_reverse_rate_constant_per_second": {"r²SCAN+rVV10": [12.8, 12.8, 12.8, 12.8], "rev-vdW-DF2": ["at once", 12.9, 12.9, 12.9], "optB88-vdW": [12.8, 12.8, 12.8, 12.8], "HSE06-D3(BJ)": [12.9, 12.8, 12.8, 12.8], "ωB97M-V": [11.8, 12.0, 12.1, 12.2], "spread": [null, 0.9, 0.8, 0.7]}, "log10_rate_of_first_reaching_its_product_per_site_per_second": {"r²SCAN+rVV10": [4.3, 3.7, 3.0, 2.5], "rev-vdW-DF2": [4.2, 3.5, 2.9, 2.4], "optB88-vdW": [4.4, 4.3, 3.8, 3.3], "HSE06-D3(BJ)": [4.4, 4.0, 3.4, 2.8], "ωB97M-V": [3.5, 2.7, 2.1, 1.8], "spread": [0.9, 1.6, 1.7, 1.5]}, "log10_rate_per_site_per_second": {"r²SCAN+rVV10": [-7.9, -9.0, -9.7, -10.3], "rev-vdW-DF2": [-8.3, -9.3, -10.0, -10.5], "optB88-vdW": [-6.6, -7.9, -8.8, -9.5], "HSE06-D3(BJ)": [-7.4, -8.6, -9.4, -10.0], "ωB97M-V": [-8.2, -9.3, -10.0, -10.5], "spread": [1.7, 1.4, 1.2, 1.0]}}]}, "run_times": ["placing of the adsorbate's starts, by geometry alone: 4 s on 4 vCPUs (Intel Xeon).", "relaxations with a learned potential, and not DFT, 2 runs (120 atoms): 2 to 52 s each on one shared H100.", "anneals by molecular dynamics, and relaxations with a learned potential, and not DFT, 2 runs (120 atoms): 36 to 57 s each on one shared H100.", "search for poses with the learned potential PET-MAD-S 1.6.0 and D3 (120 atoms): 1,742 s on 16 vCPUs (AMD EPYC).", "r²SCAN+rVV10 relaxation, with the learned potential PET-MAD choosing the steps, 10 runs (105 to 120 atoms): 33 to 175 s each on 16 vCPUs (AMD EPYC).", "r²SCAN+rVV10 single point, with a search for lower electronic states, 8 runs (105 to 120 atoms): 37 to 75 s each on 16 vCPUs (AMD EPYC, Intel Xeon).", "r²SCAN+rVV10 relaxation of a molecule in the DFT code, with the learned potential PET-MAD choosing the steps (15 atoms): 20 s on 8 vCPUs (AMD EPYC).", "r²SCAN+rVV10 single point of a molecule in the DFT code, with a search for lower electronic states (15 atoms): 32 s on 8 vCPUs (AMD EPYC).", "search for the step's paths with the learned potential PET-MAD and D3(BJ) (120 atoms): 4,583 s on 16 vCPUs (Intel Xeon).", "first guesses at the step's saddles with the learned potential PET-MAD and D3(BJ) (120 atoms): 564 s on 16 vCPUs (AMD EPYC).", "searches for saddles and their ends with a learned potential, and not DFT, 3 runs (120 atoms): 14 to 132 s each on one shared H100.", "turning groups about their bonds, with no energies: 3 s on 4 vCPUs (AMD EPYC).", "checks of the proposed structures with the learned potential PET-MAD and D3(BJ) (120 atoms): 283 s on 8 vCPUs (AMD EPYC).", "r²SCAN+rVV10 search for saddles and their ends in the DFT code, with the learned potential PET-MAD choosing the steps (120 atoms): 974 s on 16 vCPUs (AMD EPYC).", "rev-vdW-DF2 single point of a molecule in the DFT code, with a search for lower electronic states (15 atoms): 30 s on 8 vCPUs (AMD EPYC).", "optB88-vdW single point of a molecule in the DFT code, with a search for lower electronic states (15 atoms): 42 s on 8 vCPUs (Intel Xeon).", "HSE06-D3(BJ) single point of a molecule in the DFT code, with a search for lower electronic states (15 atoms): 48 s on 8 vCPUs (AMD EPYC).", "ωB97M-V single point of a molecule in the DFT code, with a search for lower electronic states (15 atoms): 113 s on 8 vCPUs (AMD EPYC).", "rev-vdW-DF2 single point, with a search for lower electronic states, 2 runs (105 to 120 atoms): 24 to 56 s each on 16 vCPUs (AMD EPYC, Intel Xeon).", "optB88-vdW single point, with a search for lower electronic states, 2 runs (105 to 120 atoms): 27 to 51 s each on 16 vCPUs (AMD EPYC).", "HSE06-D3(BJ) single point, with a search for lower electronic states, 2 runs (105 to 120 atoms): 12 to 13 s each on one H200.", "ωB97M-V single point, with a search for lower electronic states, 2 runs (105 to 120 atoms): 26 to 33 s each on one H200.", "rev-vdW-DF2 single points on 3 structures in the DFT code, with a search for lower electronic states (120 atoms): 169 s on 16 vCPUs (AMD EPYC).", "optB88-vdW single points on 3 structures in the DFT code, with a search for lower electronic states (120 atoms): 173 s on 16 vCPUs (Intel Xeon).", "HSE06-D3(BJ) single points on 3 structures in the DFT code, with a search for lower electronic states (120 atoms): 40 s on one H200.", "ωB97M-V single points on 3 structures in the DFT code, with a search for lower electronic states (120 atoms): 68 s on one H200.", "r²SCAN+rVV10 force constants by finite differences in the DFT code, 7 runs (105 to 120 atoms): 128 to 528 s each on 16 vCPUs (AMD EPYC, Intel Xeon).", "r²SCAN+rVV10 force constants by finite differences in the DFT code (15 atoms): 496 s on 8 vCPUs (AMD EPYC).", "single points of a molecule or a capped cluster in HSE06-D3(BJ), ωB97M-V, r²SCAN+rVV10, in a triple-zeta basis, in the DFT code, 5 runs (10 to 25 atoms): 9 to 29 s each on 8 vCPUs (AMD EPYC).", "CCSD(T) of a molecule or a capped cluster in a triple-zeta basis, with MP2 in a quadruple-zeta one, in the DFT code (10 atoms): 20 s on 8 vCPUs (AMD EPYC).", "CCSD(T) of a molecule or a capped cluster in a triple-zeta basis, with MP2 in a quadruple-zeta one, in the DFT code (15 atoms): 50 s on 16 vCPUs (AMD EPYC).", "CCSD(T) of a molecule or a capped cluster in a triple-zeta basis, with MP2 in a quadruple-zeta one, in the DFT code, 3 runs (25 atoms): 76 to 97 s each on 32 vCPUs (AMD EPYC)."]}